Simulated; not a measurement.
{"formula": "Sr10Fe10O27", "space_group": "Pmm2", "property": "relaxed structure and formation energy", "method": {"name": "r²SCAN+U (U = 2.5 eV on Fe)", "program": "dft", "known_error": "On oxides and halides with a U in our tests, it missed measured formation enthalpies by 0.03 eV per atom and volumes by 1% on average. Its competing phases and elements may have used any of our builds. Put on one zero, their energies agreed within 0.13 meV per atom in nine of ten, but about one magnetic run in fifty ended in another state."}, "notes": ["A learned potential took the relaxation's first steps, and DFT finished it. No distortion of lower symmetry was looked for, except any that an order of spins or orbitals brings, so the crystal may be unstable against one.", "The hull is built from a list of measured and predicted phases of these elements, in the same method. Most of those were relaxed by a learned potential and then loosely by DFT, which in a few left the potential's cell as it was.", "The energies of the metals with a U, and of O₂, F₂ and Cl₂, each have a shift that is fitted to measured formation enthalpies.", "The states at the Fermi level are averaged over about 0.1 eV.", "A label such as Sr1 counts that element's sites, in the structure's order.", "The formation energy is relative to fcc Sr (ferromagnetic in r²SCAN, unlike the real metal; the moments lower that metal by about 8 meV per Sr atom), Fe's fitted energy and O₂'s fitted energy.", "r²SCAN+U can choose the wrong magnetic order, or give one to a crystal that really has none."], "caution": "Some of these results are doubtful; see the notes after them.", "values": {"formation_energy_eV_per_atom": -2.312, "energy_above_hull_meV_per_atom": 34, "band_gap_eV": 0.0, "states_at_fermi_level_per_eV_per_atom": 0.09, "unenhanced_sommerfeld_coefficient_mJ_per_K2_per_mol_of_atoms": 0.21, "density_g_per_cm3": 5.36, "volume_Å3_per_atom": 12.3, "magnetic_order": "ferrimagnetic", "kind_of_order_is_decided_in_this_method": false, "net_moment_μB_per_formula_unit": 6.59, "dimensions_of_bonding": 3, "is_polar": true, "nearest_neighbours_Å": {"Fe–O": 1.82, "Sr–O": 2.59}, "neighbours": {"Sr1 and Sr5": "11 O at 2.64 to 2.96 Å", "Sr2": "10 O at 2.59 to 2.69 Å", "Sr3": "12 O at 2.69 to 3.08 Å [SrO₁₂ cuboctahedron]", "Sr4": "10 O at 2.70 to 2.74 Å", "Fe1, Fe2, Fe3 and Fe8": "6 O at 1.88 to 2.07 Å [FeO₆ octahedron, angles 86 to 94°]", "Fe4 and Fe10": "4 O at 1.82 to 1.85 Å [FeO₄ square]", "Fe5 and Fe9": "6 O at 1.90 to 2.08 Å [FeO₆ octahedron]", "Fe6 and Fe7": "5 O at 1.87 to 1.96 Å [FeO₅ square pyramid]", "O1, O2, O3, O4, O5, O7, O8, O10, O12, O13, O14, O15, O17, O18, O19, O20 and O21": "2 Fe at 1.84 to 2.05 Å (158 to 180° apart) and 4 Sr at 2.64 to 2.96 Å", "O6": "2 Fe at 1.96 Å (153° apart) and 4 Sr (2 at 2.59 and 2 at 3.08 Å)", "O9": "2 Fe at 1.93 and 1.95 Å (180° apart) and 4 Sr at 2.64 Å", "O11, O16 and O22": "2 Fe (1 at 1.82 to 1.84 and 1 at 2.06 to 2.08 Å) (179 to 180° apart) and 4 Sr at 2.73 to 2.77 Å"}, "shortest_distances_of_other_pairs_Å": {"Sr–Fe": 3.26, "Sr–Sr": 3.66, "Fe–Fe": 3.76}, "lowest_mixture_of_other_formulas": [{"formula": "Sr4Fe4O11", "space_group": "Cmmm", "share_of_atoms": 0.808, "formation_energy_eV_per_atom": -2.33, "structure_is_from": "the Materials Project"}, {"formula": "Sr2Fe2O5", "space_group": "Ima2", "share_of_atoms": 0.192, "formation_energy_eV_per_atom": -2.415}], "energy_above_that_mixture_meV_per_atom": 34}, "structure": {"cell": {"a": 3.808, "b": 7.793, "c": 19.483}, "sites": [["Sr", "2g", 0, 0.2353, 0], ["Sr", "2g", 0, 0.2349, 0.1977], ["Sr", "2g", 0, 0.2437, 0.3982], ["Sr", "2g", 0, 0.2492, 0.7966], ["Sr", "2g", 0, 0.2564, 0.5938], ["Fe", "1c", 0.5, 0, 0.0982], ["Fe", "1c", 0.5, 0, 0.2974], ["Fe", "1c", 0.5, 0, 0.4975], ["Fe", "1c", 0.5, 0, 0.6971], ["Fe", "1c", 0.5, 0, 0.8967], ["Fe", "1d", 0.5, 0.5, 0.0901], ["Fe", "1d", 0.5, 0.5, 0.3007], ["Fe", "1d", 0.5, 0.5, 0.4961], ["Fe", "1d", 0.5, 0.5, 0.697], ["Fe", "1d", 0.5, 0.5, 0.8973], ["O", "1a", 0, 0, 0.0976], ["O", "1a", 0, 0, 0.2962], ["O", "1a", 0, 0, 0.4985], ["O", "1a", 0, 0, 0.8957], ["O", "1b", 0, 0.5, 0.1089], ["O", "1b", 0, 0.5, 0.2775], ["O", "1b", 0, 0.5, 0.4974], ["O", "1b", 0, 0.5, 0.7008], ["O", "1c", 0.5, 0, 0.1975], ["O", "1c", 0.5, 0, 0.394], ["O", "1c", 0.5, 0, 0.6037], ["O", "1c", 0.5, 0, 0.792], ["O", "1c", 0.5, 0, 0.9992], ["O", "1d", 0.5, 0.5, 0.3966], ["O", "1d", 0.5, 0.5, 0.598], ["O", "1d", 0.5, 0.5, 0.8037], ["O", "1d", 0.5, 0.5, 0.9924], ["O", "2h", 0.5, 0.2367, 0.6986], ["O", "2h", 0.5, 0.2479, 0.4971], ["O", "2h", 0.5, 0.2591, 0.1021], ["O", "2h", 0.5, 0.2591, 0.2909], ["O", "2h", 0.5, 0.2642, 0.8979]], "relaxed_in": "r²SCAN+U (U = 2.5 eV on Fe)", "before_relaxation": {"source": "a calculated one from the Materials Project", "space_group": "Pmm2", "cell": {"a": 3.866, "b": 7.91, "c": 19.703}, "sites": [["Sr", "2g", 0, 0.2329, 0], ["Sr", "2g", 0, 0.2346, 0.1984], ["Sr", "2g", 0, 0.2426, 0.3997], ["Sr", "2g", 0, 0.2503, 0.7969], ["Sr", "2g", 0, 0.2578, 0.5942], ["Fe", "1c", 0.5, 0, 0.0992], ["Fe", "1c", 0.5, 0, 0.2976], ["Fe", "1c", 0.5, 0, 0.4995], ["Fe", "1c", 0.5, 0, 0.6973], ["Fe", "1c", 0.5, 0, 0.8961], ["Fe", "1d", 0.5, 0.5, 0.09], ["Fe", "1d", 0.5, 0.5, 0.3032], ["Fe", "1d", 0.5, 0.5, 0.4983], ["Fe", "1d", 0.5, 0.5, 0.698], ["Fe", "1d", 0.5, 0.5, 0.8974], ["O", "1a", 0, 0, 0.097], ["O", "1a", 0, 0, 0.2976], ["O", "1a", 0, 0, 0.4988], ["O", "1a", 0, 0, 0.8962], ["O", "1b", 0, 0.5, 0.1107], ["O", "1b", 0, 0.5, 0.2805], ["O", "1b", 0, 0.5, 0.4981], ["O", "1b", 0, 0.5, 0.7008], ["O", "1c", 0.5, 0, 0.1981], ["O", "1c", 0.5, 0, 0.3953], ["O", "1c", 0.5, 0, 0.6033], ["O", "1c", 0.5, 0, 0.7926], ["O", "1c", 0.5, 0, 0.999], ["O", "1d", 0.5, 0.5, 0.3984], ["O", "1d", 0.5, 0.5, 0.5971], ["O", "1d", 0.5, 0.5, 0.8032], ["O", "1d", 0.5, 0.5, 0.993], ["O", "2h", 0.5, 0.2372, 0.6986], ["O", "2h", 0.5, 0.2478, 0.4975], ["O", "2h", 0.5, 0.2587, 0.103], ["O", "2h", 0.5, 0.2602, 0.2911], ["O", "2h", 0.5, 0.2635, 0.8979]]}}, "notes_on_the_results": {"notes": ["Through its 10 to 12 O, each Sr shares faces with 5 to 6 Sr and 4 to 8 Fe, edges with 0 to 1 Sr and 0 to 4 Fe, and corners with 10 to 12 Sr. Through its 4 to 6 O, each Fe shares faces with 0 to 8 Sr, edges with 0 to 8 Sr, and corners with 4 to 6 Fe (Fe–O–Fe 153 to 180°).", "No other structure of this formula was found to lie lower.", "The magnetic order is undecided, since the lowest states are too close to rank with confidence.", "Occupations of the d shells' natural orbitals, out of 1 for each spin, with U = 2.5 eV on Fe: Fe1, majority 1.00 × 3, 0.94, 0.90 and minority 0.31, 0.25, 0.15, 0.14 × 2; Fe2, majority 1.00 × 3, 0.93, 0.87 and minority 0.32, 0.25, 0.16, 0.15, 0.14; Fe3, majority 1.00 × 3, 0.97, 0.87 and minority 0.28, 0.26, 0.16, 0.14 × 2; Fe4, majority 1.00 × 3, 0.94, 0.61 and minority 0.89, 0.33, 0.16, 0.12 × 2. Other sites are left out.", "The electrons with a U may settle in several states, and this is the lowest that a search found in this cell.", "The crystal comes out as a metal with its U, which suits insulators: a U favours moments, and an order of charges or orbitals that would open a gap can be missed."]}, "run_times": {"relaxation_and_ground_state": ["The learned potential PET-OMat, first guess at the structure, which DFT may not use (47 atoms): 12 s on 4 vCPUs (AMD EPYC).", "r²SCAN+U single point, 3 runs (47 atoms, 18 k-points, spin-polarised): 65 s to 3.8 min each on 4 vCPUs (Intel Xeon), summing to 6.3 min.", "r²SCAN+U single point (47 atoms, 160 k-points, spin-polarised): 2.8 min on 16 vCPUs (Intel Xeon).", "r²SCAN+U search for the lowest filling of the orbitals, 2 runs (47 atoms, 8 k-points, spin-polarised, light settings): 2.1 to 12 min each on 4 vCPUs (Intel Xeon).", "r²SCAN+U relaxation (47 atoms, 64 k-points, spin-polarised, 6 steps): 4.1 min on 16 vCPUs (Intel Xeon).", "r²SCAN+U single point (47 atoms, 56 k-points, light settings): 3.3 min on 16 vCPUs (Intel Xeon).", "r²SCAN+U single point, 67 runs (spin-polarised): from 10 s (47 atoms, 15 k-points, light settings) to 4.8 min (94 atoms, 36 k-points, light settings) on 16 vCPUs, summing to 1.7 h.", "r²SCAN+U relaxation, 3 runs (spin-polarised): from 1.9 min (47 atoms, 64 k-points, 9 steps) to 4.9 min (94 atoms, 40 k-points, 7 steps) on 16 vCPUs, summing to 9.6 min.", "r²SCAN+U single point with band energies (47 atoms, 160 k-points, bands at 110 k-points, spin-polarised): 4.0 min on 16 vCPUs (AMD EPYC).", "Together these used 36 vCPU-hours."]}}